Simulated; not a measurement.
{"formula": "ScUSe4", "space_group": "P2/m", "property": "effective masses", "method": {"name": "r²SCAN+rVV10 without spin–orbit coupling or phonons, as the bare bands' conductivity masses, averaged over each edge's carriers at 300 K", "program": "The DFT code and BoltzTraP2 26.3.1"}, "notes": ["The layers lie in the bc plane.", "A carrier's mass is the harmonic mean over directions.", "The distance to the next band is the least at one k-point, among the states within 0.1 eV of the edge.", "The moments are held in their order, which a real crystal may have lost at 300 K. Another order, even of nearly the same energy, can halve or double a heavy mass.", "Values are capped at 50 mₑ. A heavier mass is only rough, and the interpolation's noise can make it far too light.", "In reality an actinide's 5f bands are much changed by spin–orbit coupling and by correlation, which are left out, so the figures for any edge that is made of them are only a rough guide.", "The remaining notes are on the crystal's structure and ground state.", "A partly filled 5f shell has several states in r²SCAN, and a calculation can end in one that is up to 0.1 eV per atom above the lowest, with another gap and another ranking of the magnetic orders.", "The ground state's moments on uranium are the spins alone, without the orbital moments that spin–orbit coupling brings. The real moments on uranium, and their order, may be quite different, or they may vanish.", "r²SCAN puts the filled 5f levels of uranium too high and the empty ones too low, so the real gap may be much wider than r²SCAN's.", "r²SCAN+rVV10 can choose the wrong magnetic order, or give one to a crystal that really has none."], "caution": "Some of these results are doubtful; see the notes after them.", "values": {"electron_mass_mₑ": 4.7, "electron_masses_by_direction_mₑ": {"along b": 2.9, "along c": 3.4, "along a": "over 50"}, "electron_mass_within_layers_mₑ": 3.2, "electron_density_of_states_mass_mₑ": 6.2, "effective_density_of_conduction_states_at_300_K_per_cm3": 3.9e+20, "distance_to_the_next_conduction_band_of_its_spin_eV": 0.09, "hole_mass_mₑ": 1.2, "hole_masses_by_direction_mₑ": {"at 20° from the normal to the ab plane": 0.67, "along b": 1.2, "at 20° from a": 3.2}, "hole_mass_within_layers_mₑ": 0.93, "hole_density_of_states_mass_mₑ": 1.5, "effective_density_of_valence_states_at_300_K_per_cm3": 4.7e+19, "distance_to_the_next_valence_band_of_its_spin_eV": 0.16}, "structure": {"cell": {"a": 6.135, "b": 4.018, "c": 6.746, "beta": 89.81}, "sites": [["Sc", "1a", 0, 0, 0], ["U", "1f", 0, 0.5, 0.5], ["Se", "2m", 0.2501, 0, 0.3294], ["Se", "2n", 0.2417, 0.5, 0.8353]], "relaxed_in": "r²SCAN+rVV10", "starting_structure": "a calculated one from the Alexandria database"}, "ground_state": {"method": "r²SCAN+rVV10", "program": "dft", "energy_above_hull_meV_per_atom": 56, "magnetic_order": "antiferromagnetic"}, "notes_on_the_results": {"notes": ["Electrons: 2.92 mₑ along b, 3.44 along c and 140 along a, with a harmonic mean of 4.69. Within the layers the mass runs from 2.92 mₑ along b to 3.44 along c, with a harmonic mean of 3.16. Their density-of-states mass, with all bands and valleys, is 6.24 mₑ. At the edge's own wavevector, the next band of its spin lies 0.27 eV higher. Among the states within 0.1 eV of the edge, that vertical distance falls to about 0.09 eV.", "The gap of these bands, 0.83 eV, is well under HSE06's, 1.58, so their edges may be other states than the real ones, or have other shapes.", "The magnetic cell is twice as large as the crystal's primitive cell. That folds the bands, so the next band can be the same one, brought from another wavevector."], "on_the_method": {"known_error": "We have no test on magnets or on bands as narrow as its electrons', whose masses depend strongly on the functional, and whose real carriers often hop as small polarons."}}, "run_times": {"this_property": ["r²SCAN+rVV10 single point with band energies, 5 runs (12 atoms, 120 k-points, spin-polarised): from 16 s (bands at 48 k-points) to 2.1 min (bands at 320 k-points) on 16 vCPUs, summing to 6.0 min.", "BoltzTraP2, band interpolation and Boltzmann transport (12 atoms, 12 bands, 552 irreducible k-points): 9 s on 4 vCPUs (Intel Xeon).", "Together these used 96 vCPU-minutes."]}}